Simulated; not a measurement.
{"formula": "RuRh4", "space_group": "I4/m", "property": "plasma frequency and Fermi velocity", "method": {"name": "r²SCAN", "program": "The DFT code and BoltzTraP2 26.3.1", "known_error": "In our tests on 28 metals, its plasma frequencies missed the measured ones by 13% in the median and were mostly too high, most of all in the magnets Fe and FeSn, at 1.7 and 2.6 times the measured."}, "notes": ["BoltzTraP2 interpolated the bands from 10052 irreducible k-points. The sums over the Fermi surface are at 300 K, without spin–orbit coupling. The plasma frequency is Drude's, unscreened. All electrons are taken to have one mean free path λ, which isn't calculated. Correlations that make electrons heavier are left out."], "structure": {"cell": {"a": 6.003, "c": 3.792}, "sites": [["Ru", "2a", 0, 0, 0], ["Rh", "8h", 0.2018, 0.3977, 0]], "relaxed_in": "r²SCAN", "starting_structure": "a calculated one from the Alexandria database"}, "values": {"plasma_frequency_eV": 8.18, "rms_fermi_velocity_1e5_m_per_s": 5.45, "resistivity_times_mean_free_path_1e-16_ohm_m2": 4.31, "lowest_plasma_frequency_eV": 8.05, "highest_plasma_frequency_eV": 8.41, "resistivity_times_mean_free_path_along_best_axis_1e-16_ohm_m2": 4.15, "resistivity_times_mean_free_path_along_worst_axis_1e-16_ohm_m2": 4.39}, "ground_state": {"method": "r²SCAN", "program": "dft", "energy_above_hull_meV_per_atom": 19, "magnetic_order": "none"}, "notes_on_the_results": {"notes": ["The plasma frequency is 8.05 eV in the ab plane and 8.41 along c, with a root mean square of 8.18. On their own k-mesh, these sums have 1.18 states per eV and atom at the Fermi level.", "The resistivity times λ is 4.39 × 10⁻¹⁶ Ω m² in the ab plane and 4.15 along c, with a harmonic mean of 4.31."]}, "run_times": {"this_property": ["r²SCAN single point with band energies, 6 runs (5 atoms, 768 k-points): from 15 s to 41 s (both of those: bands at 320 k-points) on 4 vCPUs (Intel Xeon), summing to 2.4 min.", "r²SCAN single point with band energies, 11 runs (5 atoms, 768 k-points): from 5 s (bands at 1,054 k-points) to 13 s (bands at 1,436 k-points) on 16 vCPUs, summing to 94 s.", "BoltzTraP2, band interpolation and Boltzmann transport, 4 runs (5 atoms, 8 bands): from 6 s (168 irreducible k-points) to 68 s (3,162 irreducible k-points) on 4 vCPUs (AMD EPYC), summing to 1.7 min.", "BoltzTraP2, band interpolation and Boltzmann transport (5 atoms, 8 bands, 10,052 irreducible k-points): 5.4 min on 32 vCPUs (AMD EPYC).", "Together these used 3.6 vCPU-hours."]}}